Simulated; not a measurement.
{"formula": "C8H9NO4S", "space_group": "P-1", "property": "spin–orbit splittings at the band edges", "method": {"name": "r²SCAN with spin–orbit coupling", "program": "dft", "known_error": "In our tests on 11 semiconductors with no atom heavier than tellurium, r²SCAN's split-off energies were typically 5% under the measured ones (in Carrier and Wei, arXiv:cond-mat/0403409), while its gaps are usually too narrow, and its spin splittings have had only one test against measurement (Sakano et al., arXiv:1205.3005)."}, "notes": ["The bands, and so the gap, were made self-consistent with spin–orbit coupling, with no atom moved.", "The crystal has an inversion, which with time reversal keeps every level twofold, so no band's spins are split.", "Coordinates of k are in the reciprocal axes of the conventional cell.", "The remaining notes are on the crystal's structure and ground state.", "In a crystal of molecules, the gap in r²SCAN+rVV10 was typically 35 to 45% narrower than by G₀W₀ in our tests."], "values": {"r²SCAN_gap_without_the_coupling_eV": 3.03, "r²SCAN_gap_with_the_coupling_eV": 3.03, "valence_top_at": "near k = (0.5, −0.08, 0)", "conduction_bottom_at": "near k = (0.02, 0.23, −0.19)", "valence_spin_splitting_meV": 0, "valence_spin_splitting_coefficient_α_eV_Å": 0, "conduction_spin_splitting_meV": 0, "conduction_spin_splitting_coefficient_α_eV_Å": 0}, "structure": {"cell": {"a": 5.046, "b": 8.666, "c": 10.516, "alpha": 77.06, "beta": 88.08, "gamma": 91.52}, "sites": [["C", "2i", 0.0277, 0.3957, 0.1805], ["C", "2i", 0.1125, 0.3094, 0.7735], ["C", "2i", 0.1083, 0.68, 0.1424], ["C", "2i", 0.1915, 0.5921, 0.7388], ["C", "2i", 0.1739, 0.5311, 0.1217], ["C", "2i", 0.1816, 0.2129, 0.4878], ["C", "2i", 0.261, 0.4471, 0.7156], ["C", "2i", 0.2719, 0.8197, 0.0776], ["H", "2i", -0.0168, 0.1586, 0.4962], ["H", "2i", 0.0809, 0.2818, 0.1627], ["H", "2i", 0.0421, 0.0737, 0.792], ["H", "2i", 0.1711, 0.34, 0.4803], ["H", "2i", 0.3091, 0.6973, 0.6937], ["H", "2i", 0.2956, 0.1885, 0.4051], ["H", "2i", 0.3428, 0.5245, 0.0576], ["H", "2i", 0.4349, 0.4393, 0.6547], ["H", "2i", 0.4298, 0.1068, 0.0376], ["O", "2i", 0.2361, 0.9551, 0.095], ["O", "2i", 0.3432, 0.9591, 0.6467], ["O", "2i", 0.3906, 0.7894, 0.3812], ["O", "2i", 0.4625, 0.7925, -0.002], ["N", "2i", 0.1804, 0.1617, 0.7533], ["S", "2i", 0.3552, 0.129, 0.6274]], "relaxed_in": "r²SCAN+rVV10", "starting_structure": "a measured one from the Crystallography Open Database"}, "ground_state": {"method": "r²SCAN+rVV10", "program": "dft", "energy_above_hull_meV_per_atom": 206, "magnetic_order": "none"}, "notes_on_the_results": {"notes": ["Without the coupling, neither edge is a threefold level that lies clear of the other bands, so no split-off energy is given.", "The remaining notes are on the crystal's structure and ground state.", "Its volume ends 6% smaller and its cell's c ends 6% shorter than in the measured structure from which it began. The calculation leaves out thermal and zero-point expansion."]}, "run_times": {"this_property": ["r²SCAN single point, 2 runs (46 atoms): 5 s (24 k-points) and 18 s (96 k-points) on 16 vCPUs.", "r²SCAN single point with band energies, 2 runs (46 atoms, 24 k-points): 10 s (bands at 60 k-points) and 18 s (bands at 109 k-points) on 16 vCPUs (AMD EPYC).", "r²SCAN+SOC single point with band energies (46 atoms, 24 k-points, with a search for the band edges over many further k-points): 19 s on 16 vCPUs (AMD EPYC).", "Together these used 19 vCPU-minutes."]}}